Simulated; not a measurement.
{"formula": "PtN2S2", "space_group": "C2/m", "property": "point defect", "of": {"defect": "S vacancy"}, "method": {"name": "HSE06 supercell at one k-point, with the atoms held where r²SCAN+rVV10 left them after a search in PBEsol, and corrected for its size", "program": "VASP 6.6.1, with our DFT code for the band gap and the permittivities, and pydefect 0.10.1 for the correction", "known_error": "Seven anion vacancies' levels were 0.5 eV from measured ones on average."}, "notes": ["Charges from +2 to −4 were calculated, in a supercell of 60 atoms whose images lie 10.6 Å apart. There, at one mean-value k-point, away from Γ, VASP relaxed 23 defect structures with PBEsol, and then, with r²SCAN+rVV10, the best at each charge that the defect held. A relaxation stops, often at its first step in the second functional, once it is predicted to gain under 4 meV more in the first or 8 meV in the second, and that gain is counted. One that runs out of steps may have up to 50 meV left. The size correction (after Kumagai and Oba) uses a static permittivity of 2.9 to 9.4 by axis.", "Each charge's spin was chosen at a k-point that splits degenerate levels, and in PBEsol unless another came close there, so a higher one may be the true one.", "In such a compound of Pt, HSE06's gap may be too wide as well as too narrow, and the levels' depths err with it.", "The remaining notes are on the crystal's structure and ground state.", "The gap in r²SCAN+rVV10 is typically 20 to 30% too narrow, by our tests."], "caution": "Some of these results are doubtful; see the notes after them.", "values": {"host_band_gap_eV": 2.67, "stable_charges": [1, 0, -1, -2], "transition_levels": [{"charges": "+1/0", "above_valence_band_eV": 0.75, "below_conduction_band_eV": 1.92}, {"charges": "0/-1", "above_valence_band_eV": 1.92, "below_conduction_band_eV": 0.75}, {"charges": "-1/-2", "above_valence_band_eV": 2.61, "below_conduction_band_eV": 0.06}]}, "structure": {"cell": {"a": 6.117, "b": 3.528, "c": 9.237, "beta": 95.18}, "sites": [["Pt", "2a", 0, 0, 0], ["N", "4i", 0.0416, 0, 0.45], ["S", "4i", 0.3149, 0, 0.8651]], "relaxed_in": "r²SCAN+rVV10", "starting_structure": "a calculated one from the Alexandria database"}, "ground_state": {"method": "r²SCAN+rVV10", "program": "our DFT code", "energy_above_hull_meV_per_atom": 20, "magnetic_order": "none"}, "notes_on_the_results": {"notes": ["VASP then ran HSE06 on five of the defect's structures and on the perfect cell, with the atoms held. Those are the states that were stable in r²SCAN or might become so, and the hybrid hasn't tested any other charge. The valence-band top is the perfect cell's highest level, moved by r²SCAN's step from its k-point to the true top, and the gap of 2.7 eV is HSE06's by our DFT code. These values leave out spin–orbit coupling, which narrows the ground state's gap by 0.05 eV.", "As the Fermi level rises through the gap, the defect's charge goes from +1 to 0, then −1, then −2. (+1/0) lies 0.75 eV above the valence-band top and 1.92 eV below the conduction-band bottom. (0/−1) lies 1.92 eV above the valence-band top and 0.75 eV below the conduction-band bottom. (−1/−2) lies 2.61 eV above the valence-band top and 0.06 eV below the conduction-band bottom.", "Counting from the valence-band top, the study from r²SCAN+rVV10's energies, in the same gap, has (+1/0) at 0.66 eV; (0/−1) at 2.03 eV; (−1/−2) at 2.56 eV.", "At a charge of 0, its 3 nearest Pt (at first 2.39 Å away) move about 0.05 Å inwards. At a charge of −1, with one unpaired electron and 90% of the atoms' spin on three Pt and three S, its 3 nearest Pt (at first 2.39 Å away) move by under 0.05 Å on average. At a charge of +1, with one unpaired electron and 67% of the atoms' spin on three S and three Pt, its 3 nearest Pt (at first 2.39 Å away) move by under 0.05 Å on average. At a charge of −2, with two unpaired electrons and 90% of the atoms' spin on three Pt and three S, its 3 nearest Pt (at first 2.39 Å away) move about 0.05 Å inwards.", "That near the conduction-band bottom, and at so high a charge, (−1/−2) may not lie in the gap at all, given the error of the correction for the cell's size."]}, "run_times": {"this_property": ["Our DFT code, r²SCAN single point, 2 runs (5 atoms): 5 s (98 k-points) and 11 s (384 k-points) on 4 vCPUs (AMD EPYC).", "Our DFT code, r²SCAN single point with band energies, 3 runs (5 atoms, 98 k-points): from 5 s (bands at 15 k-points) to 8 s (bands at 165 k-points) on 4 vCPUs (AMD EPYC), summing to 19 s.", "Our DFT code, HSE06 single point with band energies (5 atoms, 98 k-points, bands at 10 k-points): 47 s on 16 vCPUs (AMD EPYC).", "Our DFT code, r²SCAN single point with band energies (5 atoms, 192 k-points, bands at 4 k-points): 6 s on 4 vCPUs (AMD EPYC).", "Our DFT code, r²SCAN DFPT Γ-point phonons, permittivity and Born charges with their ground state (5 atoms, 192 k-points, further k-points of its own for the field's response): 28 s on 16 vCPUs (AMD EPYC).", "pydefect, finite-size charge corrections, 31 runs: 2 to 3 s each on 4 vCPUs, summing to 69 s.", "Its runs, timed or not, include those on the perfect crystal, and the semilocal search for the defect's structures."]}}